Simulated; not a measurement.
{"series": "Exchange of hydroxide, oxide or water for HF, to give M(V) with 5 × fluoride, at a net charge of −1", "what_changes": "the element M", "about": "These values are gathered from the members' own records, and the series may have further members that aren't given here. A pair of members is compared in the methods that have both. The methods disagree on it if two put it in opposite orders, each by more than any stated margin, and it's otherwise too close to tell if one is within that margin. Signs are counted likewise. A percentage is null where the mean size is within the margin. Agreement between methods doesn't show that they're right.", "quantities": [{"quantity": "log₁₀ K of exchange, with no outer waters", "methods_and_checks": ["Single points in def2-TZVPD and SMD water, with any CCSD(T) in a local approximation (DLPNO) and near its basis limit, on B3LYP-D4's structures and vibrations of the lowest forms that a learned potential proposed, at 25 °C. Each species' form was chosen by ωB97M-V, allowing for outer waters, and so needn't be its lowest without them, or in another method. We found too few measured constants of this sort to check it. As a rough guide, this is the check of our binding constants. Against 553 binding constants that were measured, or follow from measured constants, ωB97M-V's values with no outer waters were 9.3 powers of ten off on average (185% of their mean size), with a mean error of +9.3.", {"for": ["V", "Nb", "Ta"], "about": "The local approximation can err more for a metal's oxo ions than for other species. On seven such reactions it was within 0.04 eV of canonical CCSD(T) for four, and off by 1.0, 2.2 and 2.3 powers of ten for the rest, the last being for HMnO₄'s pKa with no outer waters, which it puts at −2.0 against the canonical −4.3 (about 50% off)."}], "members": [{"member": "V", "note": "[VOF₄(H₂O)]⁻ + HF ⇌ [VF₅(OH)]⁻ + H₂O. Its record lists a doubt.", "ωB97M-V": -17.1, "PBE0-D3(BJ)": -14.7, "r²SCAN-D4": -10.3, "LC-ωPBE-D3(BJ)": -17.7, "CCSD(T)": -26.4}, {"member": "Nb", "note": "[NbOF₄(H₂O)]⁻ + HF ⇌ [NbF₅(OH)]⁻ + H₂O.", "ωB97M-V": 2.6, "PBE0-D3(BJ)": 2.7, "r²SCAN-D4": 4.3, "LC-ωPBE-D3(BJ)": 3.4}, {"member": "Mo", "note": "[MoOF₄(H₂O)]⁻ + HF ⇌ [MoF₅(OH)]⁻ + H₂O.", "ωB97M-V": -9.6, "PBE0-D3(BJ)": -8.7, "r²SCAN-D4": -6.6, "LC-ωPBE-D3(BJ)": -8.8}, {"member": "Sb", "note": "[SbF₄(OH)₂]⁻ + HF ⇌ [SbF₅(OH)]⁻ + H₂O.", "ωB97M-V": 4.6, "PBE0-D3(BJ)": 4.5, "r²SCAN-D4": 5.2, "LC-ωPBE-D3(BJ)": 4.9, "CCSD(T)": 4.5}, {"member": "Ta", "note": "[TaF₄(OH)₂]⁻ + HF ⇌ [TaF₅(OH)]⁻ + H₂O.", "ωB97M-V": 7.8, "PBE0-D3(BJ)": 7.7, "r²SCAN-D4": 8.3, "LC-ωPBE-D3(BJ)": 8.3, "CCSD(T)": 7.7}]}, {"quantity": "the product's shortest bond from the centre to that ligand, in Å", "methods_and_checks": ["B3LYP-D4 in C-PCM water, with no outer waters. Each species' form was chosen by ωB97M-V, allowing for outer waters, and so needn't be its lowest without them, or in another method."], "members": [{"member": "V", "note": "In [VF₅(OH)]⁻.", "B3LYP-D4": 1.786}, {"member": "Nb", "note": "In [NbF₅(OH)]⁻.", "B3LYP-D4": 1.933}, {"member": "Mo", "note": "In [MoF₅(OH)]⁻.", "B3LYP-D4": 1.904}, {"member": "Sb", "note": "In [SbF₅(OH)]⁻.", "B3LYP-D4": 1.943}, {"member": "Ta", "note": "In [TaF₅(OH)]⁻.", "B3LYP-D4": 1.941}]}, {"quantity": "log₁₀ K of exchange, with 12 outer waters", "methods_and_checks": ["Single points in def2-TZVPD and SMD water, with any CCSD(T) in a local approximation (DLPNO) and near its basis limit, on B3LYP-D4's structures and vibrations of the lowest forms that a learned potential proposed, at 25 °C. Any CCSD(T) has ωB97M-V's outer waters. All methods share their arrangements, which scatter by about 6 kJ/mol a solute, so small differences between members may be chance. We found too few measured constants of this sort to check it. As a rough guide, this is the check of our binding constants. Against 553 binding constants that were measured, or follow from measured constants, ωB97M-V's values with 12 outer waters were 2.5 powers of ten off on average (50% of their mean size), with a mean error of +1.8.", {"for": ["Nb", "Ta"], "about": "The local approximation can err more for a metal's oxo ions than for other species. On seven such reactions it was within 0.04 eV of canonical CCSD(T) for four, and off by 1.0, 2.2 and 2.3 powers of ten for the rest, the last being for HMnO₄'s pKa with no outer waters, which it puts at −2.0 against the canonical −4.3 (about 50% off)."}], "members": [{"member": "Nb", "note": "[NbOF₄(H₂O)]⁻ + HF ⇌ [NbF₅(OH)]⁻ + H₂O.", "ωB97M-V": -1.5, "PBE0-D3(BJ)": -1.6, "r²SCAN-D4": -0.8}, {"member": "Sb", "note": "[SbF₄(OH)₂]⁻ + HF ⇌ [SbF₅(OH)]⁻ + H₂O.", "ωB97M-V": -0.8, "PBE0-D3(BJ)": -1.0, "r²SCAN-D4": -1.3, "CCSD(T)": -1.0}, {"member": "Ta", "note": "[TaF₄(OH)₂]⁻ + HF ⇌ [TaF₅(OH)]⁻ + H₂O.", "ωB97M-V": 3.5, "PBE0-D3(BJ)": 3.5, "r²SCAN-D4": 2.7, "CCSD(T)": 3.4}]}]}